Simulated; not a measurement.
{"reaction": "WO2Cl2 + SiH4 → WO2HCl + SiH3Cl", "what": "Exchange of Cl in dichlorodioxotungsten with SiH4, giving the hydride and SiH3–Cl, in the gas", "about": "Each species is calculated as one uncharged molecule in vacuum, in its lowest form found, whatever its form in a real solid, liquid or vapour. Molecules are chosen to fill series, and some have never been made.", "series": ["Exchange of X in WO2X2 with SiH4, giving the hydride and SiH3–X, in the gas", "Exchange of Cl in WO2Cl2 with a co-reactant, in the gas"], "method": {"program": "The DFT code, in Gaussian basis sets, with all electrons and scalar relativity (X2C).", "structures": "Shapes, conformers and spins were searched with the learned potential OrbMol-v2. The lowest few of each spin were then relaxed in PBE0-D3(BJ), which also gave the harmonic vibrations. That used x2c-TZVPPall on C and H, and the energies' basis on other atoms.", "energies": "Single points on those structures, each with a search for lower electronic states, in x2c-TZVPPall (quadruple zeta from K on) with added diffuse functions, and with no counterpoise correction. Open shells are unrestricted, and so is a singlet where that lowers it. Each species has the spin that is lowest in ωB97M-V, which is the main method. ωB97M(2) is a double hybrid.", "CCSD(T)": "On restricted Hartree–Fock orbitals, in x2c-TZVPPall, plus MP2's change on going to x2c-QZVPPall with added diffuse functions. Hf to Hg instead have cc-pwCVTZ-PP and cc-pwCVQZ-PP, with core potentials. The valence is correlated, with any shells just under it, and the rest is frozen. It isn't extrapolated to a complete basis.", "thermal_terms": "An ideal gas at 1 bar, of rigid rotors with PBE0-D3(BJ)'s unscaled harmonic vibrations. The entropy of modes under about 100 cm⁻¹ is damped by Grimme's formula. Only one conformer counts, so entropies and free energies of floppy molecules are rough. All the methods share these terms, and the spin–orbit shift.", "charges_and_bond_orders": "Intrinsic charges and spin populations come from the DFT code's own form of intrinsic atomic orbitals, and bond orders are Wiberg–Mayer indices in similar orbitals.", "spin_orbit_coupling": "Its shift is that of self-consistent two-component PBE0, in a triple-zeta basis with spin–orbit core potentials on heavy atoms. A light degenerate radical has its first-order lowering instead, and a free F, Cl or Br atom has its hydride's shift plus that lowering (an atom's from the DFT code's built-in PBE atom)."}, "check_against_measurements": "This reaction counts as unchecked, as the check had too few cases like it. On 30 measured exchange enthalpies (nearly all the mean, per ligand, of replacing all of a centre's halides, methyls or hydrides with HF or water), ωB97M-V is off by a mean of 5 kJ/mol (11%), and passes the marks that were set beforehand.", "check_of_the_search": "Of 139 random reactions that were searched again, with 2.5 times the effort and other random starts, 0 of 263 species and 2 of 32 saddles came out over 4 kJ/mol lower. The largest fall in a barrier was 41 kJ/mol (13%). The reaction enthalpies moved by a mean of 0.1 kJ/mol (0.04%). That leaves out 1 whose repeat hadn't ended.", "products_less_reactants": {"enthalpy_at_298_K_kJ_per_mol": {"ωB97M-V": 35.8, "PBE0-D3(BJ)": 43.8, "r²SCAN-D4": 51.4, "ωB97M(2)": 44.4, "CCSD(T)": 43.1}, "agreement": "The 5 values agree on its sign. They span 16 kJ/mol, or 44% of ωB97M-V's.", "its_parts_kJ_per_mol": {"ωB97M-V electronic energy": 36.1, "spin–orbit shift": -0.7, "PBE0-D3(BJ) zero-point energy": 2.5, "heating to 298 K": -2.2}, "PBE0-D3(BJ)_entropy_at_298_K_J_per_mol_K": 23, "ωB97M-V_Gibbs_energy_at_1_bar_kJ_per_mol": {"298 K": 29, "500 K": 24, "700 K": 19}, "D3(BJ)_dispersion's_part_of_PBE0's_value_kJ_per_mol": 1.6}, "barrier": {"path": "One step, in the reactant's spin, in which one molecule of silane passes a hydrogen to the centre and takes the ligand, through a four-membered ring. No other mechanism was searched, and one may be faster.", "search": "It's the lowest found in 16 tries with the learned potential OrbMol-v2, refined in PBE0-D3(BJ). It was followed downhill to both sides in PBE0-D3(BJ) too.", "check_against_measurements": "This kind of step is unchecked, as the check had no such case. A check on 9 measured activation energies (of β-hydride elimination from alkyls of B, Al and Ga, and of the decay of SiH4, Si2H6 and GeH4) missed its marks, as only 5 gave a saddle in PBE0. With ωB97M-V added for such saddles, 9 of the same cases give one, and ωB97M-V is off by a mean of 10 kJ/mol (6.3%), and most on Si2H6, whose saddle lies under its products. Its changes between like molecules are 83% off, and too few are clear for a verdict.", "from_the_separate_reactants_to_the_saddle_without_tunnelling": {"enthalpy_at_298_K_kJ_per_mol": {"ωB97M-V": 104.1, "PBE0-D3(BJ)": 95.5, "r²SCAN-D4": 102.3, "ωB97M(2)": 103.9, "CCSD(T)": 106.8}, "agreement": "The 5 values agree on its sign. They span 11 kJ/mol, or 11% of ωB97M-V's.", "its_parts_kJ_per_mol": {"ωB97M-V electronic energy": 100.3, "spin–orbit shift": 0.2, "PBE0-D3(BJ) zero-point energy": 6.3, "heating to 298 K": -2.8}, "PBE0-D3(BJ)_entropy_at_298_K_J_per_mol_K": -136, "ωB97M-V_Gibbs_energy_at_1_bar_kJ_per_mol": {"298 K": 145, "500 K": 174, "700 K": 203}, "D3(BJ)_dispersion's_part_of_PBE0's_value_kJ_per_mol": -13.2}, "saddle_in_PBE0-D3(BJ)": {"imaginary_wavenumber_cm⁻¹": 285, "breaking": [{"bond": "Si–H", "length_Å": 1.698, "order": 0.41}, {"bond": "W–Cl", "length_Å": 2.489, "order": 0.46}], "forming": [{"bond": "W–H", "length_Å": 1.809, "order": 0.38}, {"bond": "Cl–Si", "length_Å": 2.393, "order": 0.41}], "moving_hydrogen's_intrinsic_charge_e": -0.21, "centre's_intrinsic_charge_e": 1.61, "atoms_Å": "W 0.000 0.000 0.000; O -0.517 1.362 -0.855; O -1.267 -0.512 0.994; Cl 2.389 -0.479 0.505; Cl 0.251 -1.639 -1.568; Si 2.007 1.116 2.248; H 0.594 1.103 1.305; H 1.534 0.168 3.272; H 1.497 2.493 2.500; H 3.479 1.280 2.226"}}, "rates": {"method": "Transition-state theory for this one path, with no tunnelling or recrossing, for a free precursor molecule in 100 Pa of the co-reactant. It's capped where the step or its reverse would outrun the collisions of hard spheres 5 Å across. It's the forward rate alone, in the high-pressure limit, so a small molecule at a reactor's pressure can be far slower, and a surface far faster. The rates aren't checked against measurements, and an error of 10 kJ/mol changes one 8-fold at 300 °C. The methods share their entropies, whose error can be tenfold too, and isn't in the spread.", "200 °C": {"log10_of_the_rate_per_s": {"ωB97M-V": -8.8, "PBE0-D3(BJ)": -7.8, "r²SCAN-D4": -8.6, "ωB97M(2)": -8.8, "CCSD(T)": -9.1}, "spread_across_methods_in_powers_of_ten": 1.2, "in_ωB97M-V": {"set_by": "the saddle", "ΔH_kJ_per_mol": 105, "log10_of_the_prefactor_of_exp(−ΔH/RT)_per_s": 2.8}}, "300 °C": {"log10_of_the_rate_per_s": {"ωB97M-V": -6.8, "PBE0-D3(BJ)": -6.0, "r²SCAN-D4": -6.6, "ωB97M(2)": -6.7, "CCSD(T)": -7.0}, "spread_across_methods_in_powers_of_ten": 1.0, "in_ωB97M-V": {"set_by": "the saddle", "ΔH_kJ_per_mol": 105, "log10_of_the_prefactor_of_exp(−ΔH/RT)_per_s": 2.8}}, "400 °C": {"log10_of_the_rate_per_s": {"ωB97M-V": -5.3, "PBE0-D3(BJ)": -4.7, "r²SCAN-D4": -5.2, "ωB97M(2)": -5.3, "CCSD(T)": -5.5}, "spread_across_methods_in_powers_of_ten": 0.9, "in_ωB97M-V": {"set_by": "the saddle", "ΔH_kJ_per_mol": 106, "log10_of_the_prefactor_of_exp(−ΔH/RT)_per_s": 2.9}}}, "species": [{"species": "WO2Cl2", "name": "dichlorodioxotungsten", "formula": "Cl2O2W", "spin": "singlet", "starts_relaxed": {"by the learned potential": 16, "by DFT, until clearly higher": 3}, "in_PBE0-D3(BJ)": {"bonds_to_the_centre": [{"ligand": "O", "count": 2, "distances_Å": {"W–O": 1.687}, "bond_order": 1.84, "relaxed_force_constant_N_per_m": 936, "ligand's_intrinsic_charge_e": -0.53}, {"ligand": "Cl", "count": 2, "distances_Å": {"W–Cl": 2.245}, "bond_order": 0.9, "relaxed_force_constant_N_per_m": 306, "ligand's_intrinsic_charge_e": -0.31}], "angles_degrees": {"Cl–W–Cl": [113], "Cl–W–O": [109], "O–W–O": [107]}, "centre's_charge_e": {"intrinsic": 1.67, "Bader": 2.7}, "dipole_moment_D": 1.99, "highest_filled_level_eV": -9.7, "orbital_gap_eV": 6.4, "zero_point_energy_kJ_per_mol": 24.3, "entropy_at_298_K_J_per_mol_K": 344, "strongest_harmonic_infrared_bands_[cm⁻¹,km/mol]": [[168, 3], [236, 7], [433, 118], [1026, 164], [1073, 91]], "atoms_Å": "W 0.000 0.000 0.000; O -0.208 1.270 -1.090; O -0.888 0.390 1.380; Cl 2.172 -0.157 0.544; Cl -0.824 -1.885 -0.900"}}, {"species": "SiH4", "name": "silane", "formula": "H4Si", "smiles": "[SiH4]", "spin": "singlet"}, {"species": "WO2HCl", "name": "chlorohydridodioxotungsten", "formula": "HClO2W", "spin": "singlet", "starts_relaxed": {"by the learned potential": 16, "by DFT, until clearly higher": 3}, "in_PBE0-D3(BJ)": {"bonds_to_the_centre": [{"ligand": "O", "count": 2, "distances_Å": {"W–O": 1.686}, "bond_order": 1.88, "relaxed_force_constant_N_per_m": 938, "ligand's_intrinsic_charge_e": -0.53}, {"ligand": "H", "count": 1, "distances_Å": {"W–H": 1.709}, "bond_order": 0.8, "relaxed_force_constant_N_per_m": 243, "ligand's_intrinsic_charge_e": -0.21}, {"ligand": "Cl", "count": 1, "distances_Å": {"W–Cl": 2.25}, "bond_order": 0.89, "relaxed_force_constant_N_per_m": 297, "ligand's_intrinsic_charge_e": -0.33}], "angles_degrees": {"Cl–W–H": [113], "Cl–W–O": [114], "H–W–O": [103], "O–W–O": [108]}, "centre's_charge_e": {"intrinsic": 1.61, "Bader": 2.58}, "dipole_moment_D": 2.2, "highest_filled_level_eV": -9.66, "orbital_gap_eV": 6.26, "zero_point_energy_kJ_per_mol": 39.6, "entropy_at_298_K_J_per_mol_K": 321, "strongest_harmonic_infrared_bands_[cm⁻¹,km/mol]": [[176, 16], [429, 44], [1031, 177], [1080, 82], [2050, 61]], "atoms_Å": "W 0.000 0.000 0.000; O 0.587 -1.580 0.060; O 0.230 0.592 -1.562; H 1.156 0.870 0.910; Cl -2.094 0.244 0.787"}}, {"species": "SiH3Cl", "name": "chlorosilane", "formula": "H3ClSi", "spin": "singlet", "starts_relaxed": {"by the learned potential": 16, "by DFT, until clearly higher": 3}, "in_PBE0-D3(BJ)": {"bonds_to_the_centre": [{"ligand": "H", "count": 3, "distances_Å": {"Si–H": 1.48}, "bond_order": 0.94, "relaxed_force_constant_N_per_m": 290, "ligand's_intrinsic_charge_e": -0.12}, {"ligand": "Cl", "count": 1, "distances_Å": {"Si–Cl": 2.055}, "bond_order": 0.91, "relaxed_force_constant_N_per_m": 284, "ligand's_intrinsic_charge_e": -0.34}], "angles_degrees": {"Cl–Si–H": [108], "H–Si–H": [110]}, "centre's_charge_e": {"intrinsic": 0.7, "Bader": 2.76}, "dipole_moment_D": 1.29, "highest_filled_level_eV": -9.04, "orbital_gap_eV": 8.58, "zero_point_energy_kJ_per_mol": 68.4, "entropy_at_298_K_J_per_mol_K": 251, "strongest_harmonic_infrared_bands_[cm⁻¹,km/mol]": [[548, 68], [654, 44], [940, 341], [2242, 52], [2255, 182]], "atoms_Å": "Si 0.000 0.000 0.000; H 1.077 -0.801 -0.624; H 0.398 1.422 0.091; H -0.330 -0.532 1.341; Cl -1.676 -0.131 -1.182"}}], "run_times": ["search over shapes, conformers and spins, with the learned potential OrbMol-v2, 4 runs (5 atoms): 10 to 12 s each on 4 vCPUs (AMD EPYC).", "PBE0-D3(BJ) relaxations and vibrations, in the DFT code, 4 runs (5 atoms): 10 to 298 s each on 4 vCPUs (AMD EPYC).", "single points in four functionals, with PBE0's charges and bond orders, in the DFT code, 4 runs (5 atoms): 12 to 52 s each on 4 vCPUs (AMD EPYC).", "PBE0 single points without and with spin–orbit coupling, in the DFT code, 5 runs (5 to 10 atoms): 2 to 10 s each on 4 vCPUs (AMD EPYC).", "CCSD(T) in a triple-zeta basis, and MP2 in a quadruple-zeta one, in the DFT code, 2 runs (5 to 10 atoms): 21 to 83 s each on 16 vCPUs (AMD EPYC).", "CCSD(T) in a triple-zeta basis, and MP2 in a quadruple-zeta one, in the DFT code, 2 runs (5 atoms): 5 to 6 s each on 4 vCPUs (AMD EPYC).", "CCSD(T) in a triple-zeta basis, and MP2 in a quadruple-zeta one, in the DFT code (5 atoms): 20 s on 8 vCPUs (AMD EPYC).", "search for the saddle point, with the learned potential OrbMol-v2 (10 atoms): 88 s on 4 vCPUs (AMD EPYC).", "PBE0-D3(BJ) saddle search and vibrations, in the DFT code (10 atoms): 548 s on 8 vCPUs (AMD EPYC).", "single points in four functionals, with PBE0's charges and bond orders, in the DFT code (10 atoms): 55 s on 8 vCPUs (AMD EPYC)."]}